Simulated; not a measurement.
{"formula": "LaVO4", "space_group": "P2_1/c", "property": "doping limits", "method": {"name": "r²SCAN supercells of the charged native defects, at one k-point, corrected for their size, and set against HSE06's band edges", "program": "VASP 6.6.1, with our DFT code for the band edges and the permittivity, and pydefect 0.10.1 for the correction", "known_error": "Where two crystals' limits differed by 0.75 eV or more, the one with the lower value had reached the higher measured carrier density in 26 of 26 p-type pairs, mostly against three oxides, and 36 of 47 n-type ones, and in wide gaps the limits can be too hopeful by 0.7 eV or more."}, "notes": ["The limits are from vacancies of La, V and O; the vacancy of a whole VO₄ ion; interstitial La, V and O; the antisites O on La, O on V, La on O, V on O, V on La and La on V. Of the sites of O, only three were calculated. Net charges are in brackets, with any spin. With its electrons paired, each is taken at its usual charges, or, if it has none, at growing charges of both signs, up to one that is too great for it, and beyond 4 only as far as its ions' full charges lead. Unpaired electrons are tried where one of those states has a level for them. A listed state needn't be the defect's stable one anywhere in the gap, and at a high charge may include carriers that the host traps beside it. No molecular ion was calculated as an interstitial. The supercell has 72 atoms, and its images lie 9.9 Å apart. There, at one mean-value k-point, away from Γ, VASP relaxed 130 defect structures with PBEsol, and then, with r²SCAN, each defect's best at each charge that it held. A relaxation stops, often at its first step in the second functional, once it is predicted to gain under 4 meV more in the first or 8 meV in the second, and that gain is counted. One that runs out of steps may have up to 50 meV left. The size correction (after Kumagai and Oba) uses a static permittivity of 13.4 to 18.7 by axis.", "A limit is the Fermi level at which the first of these native defects costs nothing, and says nothing of whether a dopant dissolves or is shallow.", "Aligned by the mean electrostatic potential, HSE06's valence-band top lies 0.67 eV below r²SCAN's, and its conduction-band bottom 0.58 eV above r²SCAN's, whose gap is 3.90 eV with the supercell's settings. HSE06 can make a gap this wide too narrow, and both limits too hopeful. In our tests the limits were up to 0.7 eV too hopeful in main-group oxides and nitrides, and the gaps fell shortest in salts, while those of titanates and a tantalate were about right. The chemical potentials are bounded by the crystal's competing phases, calculated in our DFT code with r²SCAN at 0 K, and by O₂ at 1000 K and 1 bar, with free energies from CODATA and the NIST-JANAF tables. Any lower form of its own formula is ignored.", "The remaining notes are on the crystal's structure and ground state.", "A real form can lie above another if it is made at high pressure or temperature. DFT can also misrank two forms, as r²SCAN puts rutile above anatase, and hcp Co above bcc.", "In our tests on thirteen oxides of pentavalent V, the gap in r²SCAN was from 13% narrower than the measured one to 30% wider, and more often wider."], "caution": "Some of these results are doubtful; see the notes after them.", "structure": {"cell": {"a": 6.724, "b": 7.29, "c": 8.4, "beta": 125.73}, "sites": [["La", "4e", 0.1756, 0.1564, 0.2781], ["V", "4e", 0.3138, 0.6649, 0.1988], ["O", "4e", 0.1116, 0.6562, 0.6141], ["O", "4e", 0.1814, 0.0016, 0.7541], ["O", "4e", 0.3424, 0.6054, 0.0181], ["O", "4e", 0.391, 0.2202, 0.1183]], "relaxed_in": "r²SCAN", "starting_structure": "a measured one from the Crystallography Open Database"}, "values": {"host_band_gap_eV": 5.15, "p_type_limit_above_valence_band_eV": 1.79, "n_type_limit_below_conduction_band_eV": 0.05, "growth_for_these_limits": "the best for each doping", "are_only_lower_bounds": true}, "ground_state": {"method": "r²SCAN", "program": "our DFT code", "energy_above_hull_meV_per_atom": 10, "magnetic_order": "none"}, "notes_on_the_results": {"notes": ["p-type limit: 1.79 eV, counted from the valence-band top into the gap. With the Fermi level there, the O vacancy (2+) and the VO₄ vacancy (3+) cost nothing. This is in the growth that favours p-type doping most, with chemical potentials, counted from the elements at 0 K, of −8.08 eV for La, −7.18 eV for V and −1.10 eV for O, in equilibrium with O₂ gas at 1000 K and 1 bar.", "In that growth, with the Fermi level at the valence-band top, the formation energies, in the order in which the donors would pin it, are −3.58 eV for the O vacancy (2+), −5.36 eV for the VO₄ vacancy (3+), −5.54 eV for the VO₄ vacancy (4+, spin 1/2), −5.39 eV for interstitial V (5+), −5.20 eV for La on O (5+), −3.98 eV for interstitial V (4+, spin 1/2), −5.77 eV for V on O (6+, spin 1/2), −3.68 eV for La on O (4+, spin 1/2), −4.34 eV for V on O (5+, spin 1), −2.56 eV for interstitial La (3+), −5.70 eV for V on O (7+), −2.00 eV for V on O (4+, spin 1/2), −0.23 eV for the O vacancy (+, spin 1/2), 0.85 eV for V on O (3+, spin 2), 0.66 eV for V on La (2+), 0.76 eV for interstitial La (2+, spin 1/2), 1.18 eV for La on O (3+), 5.43 eV for O on V (4+, spin 3/2), 4.96 eV for O on V (3+, spin 1), 3.52 eV for La on O (2+, spin 3/2), 4.48 eV for V on O (2+, spin 5/2), 2.60 eV for V on La (+, spin 1/2), 5.38 eV for O on V (2+, spin 1/2), 8.60 eV for O on La (3+), 6.85 eV for O on La (2+, spin 3/2), 5.28 eV for O on V (+), 7.00 eV for O on La (+), 7.67 eV for La on O (+, spin 1) and 8.51 eV for V on O (+, spin 1). Where a defect costs more at a greater charge, by these energies it never takes that charge with the Fermi level in the gap. For a lower form of V on O (7+) there is only a rough estimate from PBEsol, by which it would pin the Fermi level later. Around the O vacancy (2+), one O atom nearby moves 2.3 Å, into the empty site (so that the vacancy is then on that atom's site), and then has 1 V at 1.67 Å and 1 La at 2.43 Å.", "n-type limit: 0.05 eV, counted from the conduction-band bottom into the gap. With the Fermi level there, the La vacancy (3−) and La on V (3−, spin 1/2) cost nothing. By HSE06's edges that is too near the edge to tell whether n-type doping is hindered. This is in the growth that favours n-type doping most, with chemical potentials, counted from the elements at 0 K, of −4.68 eV for La, −1.99 eV for V and −3.25 eV for O, in equilibrium with solid LaVO₃.", "In that growth, with the Fermi level at the conduction-band bottom, the formation energies, in the order in which the acceptors would pin it, are −0.14 eV for the La vacancy (3−), −0.14 eV for La on V (3−, spin 1/2), −0.20 eV for the V vacancy (6−, spin 1/2), 0.05 eV for the V vacancy (5−), 0.09 eV for interstitial O (2−), 1.51 eV for O on La (5−), 0.87 eV for La on V (2−), 2.38 eV for the V vacancy (4−, spin 1/2), 4.17 eV for O on V (6−, spin 1/2), 3.01 eV for O on La (4−, spin 1/2), 3.85 eV for O on V (5−), 5.30 eV for O on V (4−, spin 1/2), 3.73 eV for the La vacancy (2−, spin 1/2), 5.82 eV for O on La (3−), 6.67 eV for O on V (3−), 2.32 eV for interstitial O (−, spin 1/2), 7.13 eV for O on La (2−, spin 1/2), 3.99 eV for La on V (−, spin 1/2), 4.27 eV for V on O (−, spin 2), 8.82 eV for O on V (2−, spin 1/2), 10.24 eV for O on La (−) and 12.41 eV for O on V (−). Where a defect costs more at a greater charge, by these energies it never takes that charge with the Fermi level in the gap. For O on V (7−) there is only a rough estimate from PBEsol, by which it would pin the Fermi level later. Around the La vacancy (3−), its 9 nearest O (at first 2.50 to 2.91 Å away) move by 0.1 to 0.4 Å outwards.", "The O vacancy (3+) and O on La (4+) are left out, since each doesn't hold that charge here, and takes electrons from the valence band or from distant atoms. La on O (−), V on O (3−) and V on O (2−) are left out, since each doesn't hold that charge here, and gives electrons to the conduction band or to distant atoms. Whether a defect holds a charge was tested only in PBEsol or r²SCAN, so a state that is left out might be held with the Fermi level between r²SCAN's band edge and HSE06's. The n-type limit lies beyond r²SCAN's own band edge, so such a state could pin the Fermi level sooner. One of the runs for V on O (7+) gave no usable energy, so a cheaper form may have been missed. A hole or an electron in a wide orbital that is made of a band's own states is taken to move with that band's edge from r²SCAN to HSE06. The formation energies above include that change, which is 1.34 eV for O on La (3+), 0.67 eV for O on V (3+, spin 1), 0.67 eV for O on V (2+, spin 1/2), 1.34 eV for O on V (4+, spin 3/2), 1.16 eV for La on O (3+) and 0.58 eV for O on V (6−, spin 1/2).", "A self-trapped electron in the perfect crystal, which isn't counted here, costs nothing with the Fermi level 0.87 eV below the conduction-band bottom, so by this method it pins the Fermi level there first.", "The remaining notes are on the crystal's structure and ground state.", "The crystal lies 10 meV per atom above another structure of this formula, one from the Materials Project in space group I4_1/amd."]}, "run_times": {"this_property": ["Our DFT code, r²SCAN single point (24 atoms, 36 k-points): 26 s on 4 vCPUs (Intel Xeon).", "Our DFT code, HSE06 single point with band energies (24 atoms, 20 k-points, bands at 3 k-points): 2.5 min on 16 vCPUs (AMD EPYC).", "Our DFT code, r²SCAN single point with band energies (24 atoms, 60 k-points, bands at 4 k-points): 11 s on 16 vCPUs (AMD EPYC).", "Our DFT code, r²SCAN DFPT Γ-point phonons, permittivity and Born charges with their ground state (24 atoms, 36 k-points, further k-points of its own for the field's response): 1.7 min on 16 vCPUs (AMD EPYC).", "pydefect, finite-size charge corrections, 195 runs: 1 to 4 s each on 4 vCPUs, summing to 7.9 min.", "Its runs, timed or not, include those on the perfect crystal, and any on an element, but not those behind its hull of competing phases."]}}